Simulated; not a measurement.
{"formula": "Cs2Ag2PuTe4", "space_group": "C2/m", "property": "electric field gradients and quadrupole couplings", "method": {"name": "r²SCAN+rVV10", "program": "dft", "known_error": "In our tests on 74 crystals, none a known magnet or with a U, 83 quadrupole couplings lay typically 10% from the measured ones, but small ones can be far off, and in four salts with nearly degenerate d orbitals Fe's Mössbauer splittings were mostly 1.6 to 3 times too large."}, "notes": ["The gradients are for atoms at rest. Vzz is the tensor's principal value of largest size. A coupling is the size of eQVzz/h, for the isotope's tabulated quadrupole moment Q (Stone, IAEA, INDC(NDS)-0833, 2021). A site's number counts its element's sites in the structure's order.", "Spin–orbit coupling is left out, which can move the gradients at and beside Pu and Te. In our tests it moved some heavy elements' by next to nothing, and Bi's in Bi₂Se₃ by over half.", "The gradients are those of the magnetic state, whose order, uneven filling of the orbitals or slight distortion can give a site a gradient or an asymmetry that the structure's symmetry forbids. Where it makes a site's atoms differ, the largest is given. An NQR line leaves out the hyperfine field of that order, which would split it.", "The remaining notes are on the crystal's structure and ground state.", "A partly filled 5f shell has several states in r²SCAN, and a calculation can end in one that is up to 0.1 eV per atom above the lowest, with another gap and another ranking of the magnetic orders.", "The ground state's band edges weren't searched for again with spin–orbit coupling, so its gap with that may be too wide. The ground state's two gaps alone don't show whether spin–orbit coupling has inverted the bands.", "r²SCAN+rVV10 can choose the wrong magnetic order, or give one to a crystal that really has none."], "caution": "The crystal's structure or ground state is in some doubt; see the notes after the results.", "values": {"sites": {"Cs": {"Vzz_1e21_V_per_m2": -4.8, "asymmetry": 0.08, "Vzz_axis": "at 57° to its shortest bond (to Te)", "isotope": "133Cs", "quadrupole_coupling_size_MHz": 0.398, "highest_NQR_line_MHz": 0.085}, "Ag": {"Vzz_1e21_V_per_m2": 0.75, "asymmetry": 0.38}, "Pu": {"Vzz_1e21_V_per_m2": null}, "Te1": {"Vzz_1e21_V_per_m2": -14.7, "asymmetry": 0.12}, "Te2": {"Vzz_1e21_V_per_m2": 10.5, "asymmetry": 0.23}}}, "structure": {"cell": {"a": 16.488, "b": 4.529, "c": 8.913, "beta": 108.64}, "sites": [["Cs", "4i", 0.1336, 0, 0.5675], ["Ag", "4i", 0.3171, 0, 0.0171], ["Pu", "2a", 0, 0, 0], ["Te", "4i", 0.1926, 0, 0.181], ["Te", "4i", 0.4854, 0, 0.228]], "relaxed_in": "r²SCAN+rVV10", "starting_structure": "a calculated one from the Alexandria database"}, "ground_state": {"method": "r²SCAN+rVV10", "program": "dft", "energy_above_hull_meV_per_atom": 0, "magnetic_order": "antiferromagnetic"}, "notes_on_the_results": {"notes": ["In 10²¹ V/m², Vzz comes out as +8.89 (asymmetry 0.48) at Pu. That isn't given as a value, since the f shell may be partly filled, and this calculation can't be relied on for which of its orbitals are filled.", "The remaining notes are on the crystal's structure and ground state.", "The ground state's moments on plutonium are the spins alone, without the orbital moments that spin–orbit coupling brings. The real moments on plutonium, and their order, may be quite different, or they may vanish.", "In r²SCAN+rVV10, a gap as narrow as this crystal's is often half the real one, or less."]}, "run_times": {"this_property": ["r²SCAN+rVV10 single point with electric field gradients (18 atoms, 144 k-points, spin-polarised): 5.3 min on 16 vCPUs (Intel Xeon)."]}}